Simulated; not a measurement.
{"conductor": "Ag (fcc)", "space_group": "Fm-3m (225)", "shape": "a free-standing (111) film", "atoms_in_the_bare_cut's_repeat": "Ag5", "cover_on_the_upper_face": "H", "nominal_thickness_nm_at_r²SCAN's_lattice": 1.19, "series": ["The (111) films of Ag (fcc), with H on the upper face", "Covers on the 1.19 nm (111) film of Ag (fcc)"], "about": "The ballistic conductance counts the channels that are open along the current, with the atoms at rest. It's the most that this perfect periodic structure could pass, with ideal contacts, and isn't a resistivity: a real line conducts far less once it's longer than a mean free path, and roughness can scatter its surface's states most.", "method": "Plane-wave PAW DFT in VASP, in r²SCAN, PBEsol and RPBE, at 450 eV, with the datasets H and Ag, about 13 Å of vacuum and no dipole correction. The structure is r²SCAN's, and in PBEsol and RPBE it's scaled evenly to that method's own bulk volume, without being relaxed again. The self-consistent run, which gives the work function, has a Gaussian smearing of 0.06 eV, and k-points that span 96 Å or more. In its fixed potential we took the bands and their slopes at 1096 k-points in r²SCAN, on a mesh that is 3 times as fine near the Fermi level. Our own script then continued each level linearly across its cell of that mesh, found the chemical potential at 300 K, and averaged the number of open channels over the electrons' energies. The bulk's values are calculated likewise, along the same direction. The nominal thickness is that of a layer that holds the conductor's atoms at the bulk's mean volume for an atom. The adsorption energy is over the bare film and half of a molecule of H2, at 0 K and with no zero-point energy, so a negative one binds. 1 fΩ m² is 10⁻¹⁵ Ω m², and one quantum is 77.5 µS.", "structure_found_by": "It's a flat cut through the crystal. It keeps r²SCAN's bulk lattice along its plane, in the shortest repeat. PBEsol relaxed all its atoms, both as cut and from a shaken start with no symmetry. The shaken one ended no lower, to within 4 meV, so r²SCAN then relaxed the other. Longer repeats and other packings weren't searched, so it needn't be the lowest form, and a real film might reconstruct or break up. One H atom in each 2 of those repeats was then set on the upper face at 6 places in turn, and the whole film was shaken and relaxed in PBEsol. Those ended up to 0.02 eV apart, and r²SCAN relaxed the lowest, in any symmetry that it nearly had and that cost it no energy. Other coverages, other orders and starts beneath the face weren't tried. The cover has one atom in every 2 repeats of the bare film, or 6.9 per nm². It's perfectly ordered, so it changes the bands but scatters nothing. Its atoms lie 2.9 Å apart, in rows that are 5.0 Å apart and run at 60° to [10-1] and 30° to [1-21]. r²SCAN's relaxation has 0.1 eV of smearing, and k-points that span 40 Å or more. With those it also tried a start with parallel moments and one with mixed signs. No moment of 0.1 μB stayed that lowers the cell by 3 meV, so the final runs start with no spin.", "tests": "Our sums gave free electrons' exact conductance within 1% in one, two and three dimensions, but they can miscount at a node or a small gap, usually upwards, unless the mesh there is very fine. Several metals' bulk conductances are within about 1% of those that a second code, our DFT code, gave by another method, and CoSi's and CuAl2's within 3%. A finer mesh moved most tested bulks' by at most about 1%. In seven films, of Cu, Ru, Mo, NiAl, MoP, CoSi and NbAs, a cutoff of 600 eV, 5 Å more vacuum, denser k-points or a finer mesh for the bands moved r²SCAN's conductance by at most 1.1%, its excess energy by 0.4% and its work function by 0.03 eV (0.7%). ", "lab_check": "The conductance hasn't been checked against measurements. The work functions missed our check, on 24 clean faces of ten elements, in films of 1.5 nm or more, against Derry, Kern and Worth's recommended values (as arXiv:1902.07811 quotes them). On average r²SCAN's were 0.28 eV (5.9%) off, PBEsol's 0.20 eV (4.2%) and RPBE's 0.41 eV (8.7%), mostly too low, where our mark was 5%. Their changes between faces were 38 to 43% off, against a mark of 35%, though about 89% had the right sign.", "results": {"r²SCAN": {"ballistic_conductance_along": {"[10-1]": {"in_quanta_of_2e2_over_h_per_nm_of_width": 8.66, "per_area_of_the_cross_section_per_fOhm_m2": 0.566, "the_bulk's_per_fOhm_m2": 0.907, "over_the_bulk's": 0.624, "over_the_bare_film's": 0.608, "quanta_with_the_chemical_potential_shifted_by_eV": {"-0.2": 9.16, "-0.1": 8.64, "+0.1": 8.61, "+0.2": 8.79}, "conductivity_over_the_bulk's_if_all_states_had_one_lifetime": 0.441}, "[1-21]": {"in_quanta_of_2e2_over_h_per_nm_of_width": 9.83, "per_area_of_the_cross_section_per_fOhm_m2": 0.643, "the_bulk's_per_fOhm_m2": 0.868, "over_the_bulk's": 0.74, "over_the_bare_film's": 0.733, "quanta_with_the_chemical_potential_shifted_by_eV": {"-0.2": 10.7, "-0.1": 9.8, "+0.1": 9.95, "+0.2": 10.1}, "conductivity_over_the_bulk's_if_all_states_had_one_lifetime": 0.527}}, "density_of_states_at_the_chemical_potential_per_eV_and_atom_of_the_conductor": 0.277, "the_bulk's_density_of_states": 0.258, "mean_of_the_two_faces'_work_functions_eV": 4.48, "adsorption_energy_eV_per_atom": 0.13}, "PBEsol": {"lengths_scaled_by": 0.9872, "ballistic_conductance_along": {"[10-1]": {"in_quanta_of_2e2_over_h_per_nm_of_width": 8.36, "per_area_of_the_cross_section_per_fOhm_m2": 0.554, "the_bulk's_per_fOhm_m2": 0.925, "over_the_bulk's": 0.599, "over_the_bare_film's": 0.594, "quanta_with_the_chemical_potential_shifted_by_eV": {"-0.2": 9.49, "-0.1": 8.65, "+0.1": 8.42, "+0.2": 9.09}, "conductivity_over_the_bulk's_if_all_states_had_one_lifetime": 0.427}, "[1-21]": {"in_quanta_of_2e2_over_h_per_nm_of_width": 9.46, "per_area_of_the_cross_section_per_fOhm_m2": 0.626, "the_bulk's_per_fOhm_m2": 0.886, "over_the_bulk's": 0.707, "over_the_bare_film's": 0.721, "quanta_with_the_chemical_potential_shifted_by_eV": {"-0.2": 11.1, "-0.1": 9.79, "+0.1": 9.63, "+0.2": 10.3}, "conductivity_over_the_bulk's_if_all_states_had_one_lifetime": 0.494}}, "density_of_states_at_the_chemical_potential_per_eV_and_atom_of_the_conductor": 0.277, "the_bulk's_density_of_states": 0.262, "mean_of_the_two_faces'_work_functions_eV": 4.64, "adsorption_energy_eV_per_atom": -0.02}, "RPBE": {"lengths_scaled_by": 1.0253, "ballistic_conductance_along": {"[10-1]": {"in_quanta_of_2e2_over_h_per_nm_of_width": 8.68, "per_area_of_the_cross_section_per_fOhm_m2": 0.554, "the_bulk's_per_fOhm_m2": 0.867, "over_the_bulk's": 0.639, "over_the_bare_film's": 0.622, "quanta_with_the_chemical_potential_shifted_by_eV": {"-0.2": 8.94, "-0.1": 8.57, "+0.1": 8.68, "+0.2": 8.81}, "conductivity_over_the_bulk's_if_all_states_had_one_lifetime": 0.462}, "[1-21]": {"in_quanta_of_2e2_over_h_per_nm_of_width": 9.85, "per_area_of_the_cross_section_per_fOhm_m2": 0.628, "the_bulk's_per_fOhm_m2": 0.829, "over_the_bulk's": 0.757, "over_the_bare_film's": 0.743, "quanta_with_the_chemical_potential_shifted_by_eV": {"-0.2": 10.2, "-0.1": 9.67, "+0.1": 9.88, "+0.2": 9.96}, "conductivity_over_the_bulk's_if_all_states_had_one_lifetime": 0.555}}, "density_of_states_at_the_chemical_potential_per_eV_and_atom_of_the_conductor": 0.286, "the_bulk's_density_of_states": 0.284, "mean_of_the_two_faces'_work_functions_eV": 4.33, "adsorption_energy_eV_per_atom": 0.33}}, "agreement_on_the_conductance_per_area": {"[10-1]": {"range_across_methods_as_percent_of_their_mean": 2, "it_is": "below the bulk's in every method"}, "[1-21]": {"range_across_methods_as_percent_of_their_mean": 3, "it_is": "below the bulk's in every method"}}, "inside_the_film": {"about": "In r²SCAN. The shares of the conductance along [10-1] weigh each state by its projections on the atoms' spheres, which favour d orbitals.", "layers": 5, "spacings_of_the_top_layers_in_the_bulk_and_here_A": [[2.37, 2.414], [2.37, 2.373], [2.37, 2.364]], "the_cover": {"atoms_per_nm2": 6.9, "height_over_the_conductor's_highest_atom_A": 0.82, "bonds_within_1.25_times_its_shortest_A": {"Ag": [1.88, 1.88, 1.93]}, "percent_of_the_conductance": 1.5}, "percent_of_the_conductance_by_layer_from_the_top": [["Ag2", 17.5], ["Ag2", 19.3], ["Ag2", 20.8], ["Ag2", 20.7], ["Ag2", 20.2]]}, "structure_in_r²SCAN": {"repeat_A": [[4.3541, 2.5138, 0.0], [-1.4514, 2.5138, 0.0]], "currents'_directions": {"[10-1]": [1.0, 0.0, 0.0], "[1-21]": [0.0, -1.0, 0.0]}, "atoms_A": [["Ag", 1.461, 0.844, 7.477], ["Ag", 0.006, 0.004, 9.845], ["Ag", 2.883, 1.665, 12.204], ["Ag", 1.43, 0.826, 14.631], ["Ag", -0.029, -0.016, 16.915], ["Ag", 2.916, 3.36, 7.477], ["Ag", 1.458, 2.518, 9.834], ["Ag", 4.354, 4.191, 12.203], ["Ag", 2.884, 3.342, 14.523], ["Ag", 1.395, 2.482, 17.067], ["H", 2.879, 1.663, 17.888]]}, "notes_on_the_results": {"doubts": ["In r²SCAN the cover is unstable to its molecules at this coverage."]}, "run_times": ["r²SCAN relaxation of a bulk crystal, in VASP (1 atoms): 16 s on 16 vCPUs (Intel Xeon).", "r²SCAN bands of a bulk crystal, in VASP (1 atoms): 154 s on 16 vCPUs (AMD EPYC).", "PBEsol relaxation of a bulk crystal, in VASP, 2 runs (1 atoms): 5 to 8 s each on 16 vCPUs (Intel Xeon).", "PBEsol bands of a bulk crystal, in VASP (1 atoms): 69 s on 16 vCPUs (AMD EPYC).", "RPBE relaxation of a bulk crystal, in VASP, 2 runs (1 atoms): 6 to 12 s each on 16 vCPUs (Intel Xeon).", "RPBE bands of a bulk crystal, in VASP (1 atoms): 113 s on 16 vCPUs (Intel Xeon).", "PBEsol relaxation of a film, in VASP, 9 runs (5 to 11 atoms): 56 to 1,658 s each on 16 vCPUs (AMD EPYC, Intel Xeon).", "r²SCAN relaxation of a film, in VASP, 2 runs (5 to 11 atoms): 135 to 913 s each on 16 vCPUs (AMD EPYC, Intel Xeon).", "r²SCAN single point of a film, in VASP, 5 runs (5 to 11 atoms): 100 to 432 s each on 16 vCPUs (AMD EPYC, Intel Xeon).", "r²SCAN bands of a film, in VASP, 2 runs (5 to 11 atoms): 1,050 to 5,817 s each on 16 vCPUs (AMD EPYC).", "r²SCAN single point of a bulk crystal, in VASP (1 atoms): 225 s on 16 vCPUs (Intel Xeon).", "PBEsol bands of a film, in VASP, 2 runs (5 to 11 atoms): 706 to 7,473 s each on 16 vCPUs (AMD EPYC, Intel Xeon).", "PBEsol single point of a bulk crystal, in VASP (1 atoms): 108 s on 16 vCPUs (AMD EPYC).", "RPBE bands of a film, in VASP, 2 runs (5 to 11 atoms): 696 to 4,566 s each on 16 vCPUs (Intel Xeon).", "RPBE single point of a bulk crystal, in VASP (1 atoms): 124 s on 16 vCPUs (AMD EPYC).", "r²SCAN relaxation of a molecule, in VASP, 2 runs (2 atoms): 26 to 31 s each on 16 vCPUs (AMD EPYC).", "r²SCAN single point of a molecule, in VASP (2 atoms): 12 s on 16 vCPUs (AMD EPYC).", "PBEsol single point of a film, in VASP (5 atoms): 148 s on 16 vCPUs (AMD EPYC).", "PBEsol relaxation of a molecule, in VASP, 2 runs (2 atoms): 6 to 11 s each on 16 vCPUs (AMD EPYC, Intel Xeon).", "PBEsol single point of a molecule, in VASP (2 atoms): 7 s on 16 vCPUs (AMD EPYC).", "RPBE single point of a film, in VASP (5 atoms): 232 s on 16 vCPUs (AMD EPYC).", "RPBE relaxation of a molecule, in VASP, 2 runs (2 atoms): 6 to 25 s each on 16 vCPUs (AMD EPYC).", "RPBE single point of a molecule, in VASP (2 atoms): 8 s on 16 vCPUs (AMD EPYC)."]}